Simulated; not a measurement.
{"formula": "CaSbF5", "space_group": "Cc", "property": "spin–orbit splittings at the band edges", "method": {"name": "r²SCAN with spin–orbit coupling", "program": "dft", "known_error": "In our tests on 11 semiconductors with no atom heavier than tellurium, r²SCAN's split-off energies were typically 5% under the measured ones (in Carrier and Wei, arXiv:cond-mat/0403409), while its gaps are usually too narrow, and its spin splittings have had only one test against measurement (Sakano et al., arXiv:1205.3005)."}, "notes": ["The bands, and so the gap, were made self-consistent with spin–orbit coupling, with no atom moved.", "Coordinates of k are in the reciprocal axes of the conventional cell.", "The remaining notes are on the crystal's structure and ground state.", "The gap of a halide in r²SCAN is typically 25 to 35% too narrow, by our tests."], "values": {"r²SCAN_gap_without_the_coupling_eV": 5.18, "r²SCAN_gap_with_the_coupling_eV": 5.13, "valence_top_at": "near k = (0.71, 0.03, −0.04)", "conduction_bottom_at": "near k = (0.5, 0.47, 0)", "valence_spin_splitting_meV": 1, "conduction_spin_splitting_meV": 11, "conduction_spin_splitting_coefficient_α_eV_Å": 0.23}, "structure": {"cell": {"a": 8.476, "b": 6.852, "c": 8.442, "beta": 108.54}, "sites": [["Ca", "4a", 0, 0.0042, 0], ["Sb", "4a", 0.013, 0.4555, 0.7748], ["F", "4a", 0.0238, 0.122, 0.7554], ["F", "4a", 0.2315, 0.4984, 0.9799], ["F", "4a", 0.2615, 0.0773, 0.1513], ["F", "4a", 0.4439, 0.1603, 0.4585], ["F", "4a", 0.4496, 0.2151, 0.8579]], "relaxed_in": "r²SCAN", "starting_structure": "a calculated one from the Alexandria database"}, "ground_state": {"method": "r²SCAN", "program": "dft", "energy_above_hull_meV_per_atom": 61, "magnetic_order": "none"}, "notes_on_the_results": {"notes": ["Without the coupling, neither edge is a threefold level that lies clear of the other bands, so no split-off energy is given.", "Spins at the valence edge: the band's two branches lie 1.3 meV apart. The edge is a valley away from the k-points at which time reversal makes them meet, so it has no linear coefficient.", "Spins at the conduction edge: the band's two branches lie 11 meV apart. The edge lies 0.025 Å⁻¹ from the zone-boundary point k = (0.5, 0.5, 0), where time reversal makes them meet, and 2.6 meV lower than the band there. Near that point they part by 2αk, with a linear coefficient α of 0.23 eV Å roughly along [1 3 1] and 0.06 across it. The spins keep mostly to one axis, roughly along [3 −1 2]. Their component along it makes up 94% of their squared length, with each direction of k weighted by its splitting squared. The points that are equivalent to it, or nearly, have other axes, and over them all the share is 83%. Rashba's pattern makes up 59% of the spins' squared length, with the same weights.", "The remaining notes are on the crystal's structure and ground state.", "Another structure of this formula, one from the Materials Project in space group Cmcm, lies 51 meV per atom below the crystal."]}, "run_times": {"this_property": ["r²SCAN+SOC single point with band energies (14 atoms, 48 k-points, with a search for the band edges over many further k-points): 34 s on 16 vCPUs (AMD EPYC)."]}}